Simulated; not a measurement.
{"formula": "Zr3Ti", "space_group": "P6_3/mmc", "property": "orbital make-up of the electronic states", "method": {"name": "r²SCAN, with Löwdin's projections of the states", "program": "our DFT code", "known_error": "In our tests on 61 crystals, our DFT code and VASP agreed within 0.05 eV on a centre and 1 point on a share nine times in ten, but another choice of orbitals often changes a share by 10 to 60% of itself, and typically moves a centre by 0.1 eV, or by 0.3 for an early metal's d and 0.7 for a metal's p."}, "notes": ["Our DFT code projects the states on free atoms' orbitals, made orthogonal by Löwdin's method, and our own script averages over energy, so counts and shares are approximate.", "A shell's centre is the mean energy of the middle 80% of its filled states, over all its element's atoms, and its marks are the means around their 10% and 90% points. Its count includes its share of the bonds, so a formally empty shell has one too.", "Energies are from the Fermi level, and states are counted down to −17 eV. A shell may have gaps between its marks, so its centre is a mean and needn't be a level. Weight in a distant band can pull a mark far out, and the centre too.", "Densities of states are of both spins, and are converged to about 5%, except beside narrow peaks and in dips. Those at the Fermi level are averaged over about 0.1 eV, so beside a steep edge they take in its tail.", "The rest of the states lies in shells that aren't named, such as most elements' outer s, or in no orbital, as between the atoms. Most metals' empty p shells aren't projected on, so their neighbours' counts and shares take in part of that weight."], "structure": {"cell": {"a": 6.351, "c": 5.024}, "sites": [["Zr", "6h", 0.8295, 0.659, 0.25], ["Ti", "2c", "1/3", "2/3", 0.25]], "relaxed_in": "r²SCAN", "starting_structure": "a calculated one from the Open Quantum Materials Database"}, "values": {"filled_shells": {"Zr 4d": {"electrons_per_atom": 3.2, "centre_eV": -1.59, "lower_mark_eV": -2.9, "upper_mark_eV": -0.5}, "Ti 3d": {"electrons_per_atom": 2.7, "centre_eV": -1.31, "lower_mark_eV": -2.5, "upper_mark_eV": -0.3}}, "states_at_the_fermi_level_per_eV_per_atom": 0.82, "mean_states_per_eV_per_atom_in_ranges_from_the_fermi_level": {"−1.5 to 0 eV": 1.16, "−0.3 to 0 eV": 0.7, "0 to 0.3 eV": 1.41, "0 to 1.5 eV": 1.76}, "shares_at_the_fermi_level_percent": {"Zr 4d": 58, "Ti 3d": 32, "the rest": 10}, "states_at_the_fermi_level_per_eV_per_atom_of_its_element": {"Zr 4d": 0.63, "Ti 3d": 1.06}}, "ground_state": {"method": "r²SCAN", "program": "our DFT code", "energy_above_hull_meV_per_atom": 43, "magnetic_order": "none"}, "notes_on_the_results": {"notes": ["Within 1.5 eV of the Fermi level the density of states, per eV and atom and averaged over about 0.1 eV, is highest (2.19) at +1.15 eV. Within 1.5 eV of the Fermi level it is lowest (0.68) at −0.15 eV."]}, "run_times": {"this_property": ["Our DFT code, r²SCAN single point with density of states (8 atoms, 7×7×7 k-mesh, 1,872-point k-mesh for the density of states): 34 s on 4 vCPUs (AMD EPYC)."]}}